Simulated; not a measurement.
{"formula": "Li4BiMnO6", "space_group": "C2", "property": "relaxed structure and formation energy", "method": {"name": "r²SCAN+U (U = 1.7 eV on Mn)", "program": "dft", "known_error": "On oxides and halides with a U in our tests, it missed measured formation enthalpies by 0.03 eV per atom and volumes by 1% on average. Its competing phases and elements may have used any of our builds. Put on one zero, their energies agreed within 0.13 meV per atom in nine of ten, but about one magnetic run in fifty ended in another state."}, "notes": ["A learned potential took the relaxation's first steps, and DFT finished it. No distortion of lower symmetry was looked for, except any that an order of spins or orbitals brings, so the crystal may be unstable against one.", "The values with spin–orbit coupling rest on a further run, with no atom moved and the spins started along c. All the others leave it out. In our tests on four compounds of Pb, formation energies lay 0.12 eV per atom below measured enthalpies on average without the coupling, and 0.03 below with it.", "The hull is built from a list of measured and predicted phases of these elements, in the same method. Most of those were relaxed by a learned potential and then loosely by DFT, which in a few left the potential's cell as it was.", "The energies of the metals with a U, and of O₂, F₂ and Cl₂, each have a shift that is fitted to measured formation enthalpies.", "A label such as Li1 counts that element's sites, in the structure's order.", "The formation energy is relative to bcc Li, rhombohedral Bi, Mn's fitted energy and O₂'s fitted energy.", "Our list of phases has no other structure of this formula, so none was compared.", "Its gap is called direct or indirect in the zone of the magnetic cell, which is twice as large as the crystal's primitive cell and folds its bands.", "In our tests on oxides, the gap in r²SCAN with a U missed measured ones by 0.5 eV on average, and was about as often too wide as too narrow.", "r²SCAN+U can choose the wrong magnetic order, or give one to a crystal that really has none."], "caution": "Some of these results are doubtful; see the notes after them.", "structure": {"cell": {"a": 5.19, "b": 9.258, "c": 5.145, "beta": 107.85}, "sites": [["Li", "2a", 0, 0, 0], ["Li", "2a", 0, 0.3094, 0], ["Li", "2a", 0, 0.6696, 0], ["Li", "2b", 0, 0.1573, 0.5], ["Bi", "2b", 0, 0.4927, 0.5], ["Mn", "2b", 0, 0.8232, 0.5], ["O", "4c", 0.2344, 0.8266, 0.2765], ["O", "4c", 0.2357, 0.6556, 0.7431], ["O", "4c", 0.2492, 0.4779, 0.2552]], "relaxed_in": "r²SCAN+U (U = 1.7 eV on Mn)", "before_relaxation": {"source": "a calculated one from the Open Quantum Materials Database", "space_group": "C2", "cell": {"a": 5.232, "b": 9.196, "c": 5.201, "beta": 108.82}, "sites": [["Li", "2a", 0, 0, 0], ["Li", "2a", 0, 0.3133, 0], ["Li", "2a", 0, 0.6654, 0], ["Li", "2b", 0, 0.1594, 0.5], ["Bi", "2b", 0, 0.496, 0.5], ["Mn", "2b", 0, 0.8272, 0.5], ["O", "4c", 0.231, 0.829, 0.2745], ["O", "4c", 0.2404, 0.6603, 0.746], ["O", "4c", 0.2465, 0.4835, 0.2526]]}}, "values": {"formation_energy_eV_per_atom": -1.874, "energy_above_hull_meV_per_atom": 88, "band_gap_eV": 1.05, "gap_is_direct": false, "least_direct_gap_eV": 1.22, "density_g_per_cm3": 5.47, "volume_Å3_per_atom": 9.8, "magnetic_order": "antiferromagnetic", "kind_of_order_is_decided_in_this_method": true, "net_moment_μB_per_formula_unit": 0.0, "formation_energy_with_spin_orbit_eV_per_atom": -1.836, "band_gap_with_spin_orbit_eV": 1.08, "dimensions_of_bonding": 3, "is_polar": true, "nearest_neighbours_Å": {"Mn–O": 1.91, "Li–O": 2.06, "Bi–O": 2.07}, "neighbours": {"Li1, Li3 and Li4": "6 O at 2.06 to 2.35 Å [LiO₆ octahedron, uneven bonds, angles 82 to 98°]", "Li2": "6 O (2 at 2.13, 2 at 2.19 and 2 at 2.27 Å) [LiO₆ octahedron, angles 86 to 96°]", "Bi": "6 O (2 at 2.07, 2 at 2.10 and 2 at 2.15 Å) [BiO₆ octahedron, angles 82 to 93°]", "Mn": "6 O (2 at 1.91, 2 at 2.08 and 2 at 2.13 Å) [MnO₆ octahedron, uneven bonds, angles 86 to 93°]", "O1 and O3": "1 Mn at 1.91 to 2.08 Å, 4 Li at 2.12 to 2.35 Å and 1 Bi at 2.07 to 2.15 Å", "O2": "4 Li at 2.06 to 2.14 Å, 1 Bi at 2.10 Å and 1 Mn at 2.13 Å"}, "shortest_distances_of_other_pairs_Å": {"Li–Li": 2.86, "Li–Mn": 2.94, "Li–Bi": 3.01, "Bi–Mn": 3.03}, "lowest_mixture_of_other_formulas": [{"formula": "Li2MnO3", "space_group": "C2/m", "share_of_atoms": 0.5, "formation_energy_eV_per_atom": -2.198, "structure_is_from": "the Materials Project"}, {"formula": "Li3BiO4", "space_group": "P4_2/mnm", "share_of_atoms": 0.333, "formation_energy_eV_per_atom": -1.749, "structure_is_from": "the Materials Project"}, {"formula": "LiBiO2", "space_group": "C2/c", "share_of_atoms": 0.167, "formation_energy_eV_per_atom": -1.676, "structure_is_from": "the Materials Project"}], "energy_above_that_mixture_meV_per_atom": 88}, "notes_on_the_results": {"notes": ["Through their 6 O, Li1 to Li3 each share edges with 8 Li, 2 Bi and 2 Mn, and corners with 2 Li (Li–O–Li 171 to 177°), 2 Bi and 2 Mn. Through its 6 O, Li4 shares edges with 6 Li, 3 Bi and 3 Mn, and corners with 6 Li (Li–O–Li 171 to 177°). Through its 6 O, Bi shares edges with 9 Li and 3 Mn, and corners with 6 Li. Through its 6 O, Mn shares edges with 9 Li and 3 Bi, and corners with 6 Li.", "Occupations of the d shells' natural orbitals, out of 1 for each spin, with U = 1.7 eV on Mn: Mn, majority 1.00, 0.99 × 3, 0.45 and minority 0.25, 0.17, 0.08 × 2, 0.06.", "The electrons with a U may settle in several states, and this is the lowest that a search found in this cell."]}, "run_times": {"relaxation_and_ground_state": ["The learned potential PET-OMat, first guess at the structure, which DFT may not use (12 atoms): 11 s on 4 vCPUs (AMD EPYC).", "r²SCAN+U single point, 7 runs (spin-polarised): from 19 s (12 atoms, 96 k-points, light settings) to 26 s (24 atoms, 24 k-points, light settings) on 4 vCPUs (Intel Xeon), summing to 2.6 min.", "r²SCAN+U single point, 9 runs (spin-polarised): from 4 s (24 atoms, 48 k-points, light settings) to 27 s (12 atoms, 320 k-points) on 16 vCPUs, summing to 1.7 min.", "r²SCAN+U search for the lowest filling of the orbitals, 2 runs (spin-polarised, light settings): 14 s (12 atoms, 3×3×3 k-mesh) and 25 s (24 atoms, 12 k-points) on 4 vCPUs (Intel Xeon).", "r²SCAN+U relaxation (12 atoms, 180 k-points, spin-polarised, 8 steps): 28 s on 16 vCPUs (Intel Xeon).", "r²SCAN+U single point with band energies, 3 runs (24 atoms, spin-polarised): from 14 s (30 k-points, bands at 13 k-points) to 47 s (168 k-points, bands at 133 k-points) on 16 vCPUs, summing to 80 s.", "r²SCAN+U+SOC single point with band energies (24 atoms, 30 k-points, bands at 13 k-points): 15 s on 16 vCPUs (AMD EPYC).", "Together these used 74 vCPU-minutes."]}}